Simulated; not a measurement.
{"formula": "Ra4CeMn3O12", "space_group": "R-3m", "property": "effective masses", "method": {"name": "r²SCAN+U without spin–orbit coupling or phonons, as the bare bands' conductivity masses, averaged over each edge's carriers at 300 K", "program": "The DFT code and BoltzTraP2 26.3.1"}, "notes": ["A carrier's mass is the harmonic mean over directions.", "The distance to the next band is the least at one k-point, among the states within 0.1 eV of the edge.", "Spin–orbit coupling on its heavy atoms can change the masses markedly.", "The moments are held in their order, which a real crystal may have lost at 300 K. Another order, even of nearly the same energy, can halve or double a heavy mass.", "Values are capped at 50 mₑ. A heavier mass is only rough, and the interpolation's noise can make it far too light.", "These masses can depend strongly on the U, and with the same U two codes differed by a quarter in one of our tests. Real carriers in such a crystal may hop as small polarons, which are left out.", "The remaining notes are on the crystal's structure and ground state.", "Nearly all the compounds of Ra from which the hull is built are copies of like elements' compounds, so a missing competing phase is likelier than usual.", "In our tests on oxides, the gap in r²SCAN with a U missed measured ones by 0.5 eV on average, and was about as often too wide as too narrow.", "r²SCAN+U can choose the wrong magnetic order, or give one to a crystal that really has none."], "caution": "Some of these results are doubtful; see the notes after them.", "structure": {"cell": {"a": 5.926, "c": 28.844}, "sites": [["Ra", "6c", 0, 0, 0.131], ["Ra", "6c", 0, 0, 0.2837], ["Ce", "3a", 0, 0, 0], ["Mn", "3b", 0, 0, 0.5], ["Mn", "6c", 0, 0, 0.4128], ["O", "18h", 0.1427, 0.8573, 0.4577], ["O", "18h", 0.1552, 0.8448, 0.6225]], "relaxed_in": "r²SCAN+U (U = 1 eV on Ce and 1.7 eV on Mn)", "starting_structure": "a guess, made by putting other elements into another crystal's structure, with its cell estimated from like compounds, by learned potentials and a fit to DFT's volumes"}, "values": {"electron_mass_mₑ": "over 50", "electron_masses_by_direction_mₑ": {"in the ab plane": "over 50", "along c": "over 50"}, "electron_density_of_states_mass_mₑ": 41, "effective_density_of_conduction_states_at_300_K_per_cm3": 6.5e+21, "distance_to_the_next_conduction_band_of_its_spin_eV": 0.0, "hole_mass_mₑ": 4.6, "hole_masses_by_direction_mₑ": {"in the ab plane": 3.7, "along c": 9.1}, "hole_density_of_states_mass_mₑ": 3.0, "effective_density_of_valence_states_at_300_K_per_cm3": 1.3e+20, "distance_to_the_next_valence_band_of_its_spin_eV": 0.03}, "ground_state": {"method": "r²SCAN+U", "program": "dft", "energy_above_hull_meV_per_atom": 0, "magnetic_order": "antiferromagnetic"}, "notes_on_the_results": {"notes": ["Electrons: 3100 mₑ in the ab plane and 6800 along c, with a harmonic mean of 3700. Their density-of-states mass, with all bands and valleys, is 40.7 mₑ. Two bands of one spin meet at the edge, to within 5 meV.", "The conduction band may be cerium's 4f, which r²SCAN misplaces.", "The magnetic cell is twice as large as the crystal's primitive cell. That folds the bands, so the next band can be the same one, brought from another wavevector.", "The interpolation failed our checks on a uniform k-mesh of 98 points, so these masses are from one of 784, with any finer points near the band edges."], "on_the_method": {"known_error": "We have no test on magnets or on bands as narrow as its electrons' and holes', whose masses depend strongly on the functional and the U, and whose real carriers often hop as small polarons."}}, "run_times": {"this_property": ["r²SCAN+U single point with band energies, 25 runs (40 atoms, 100 k-points, spin-polarised): from 50 s (bands at 3 k-points) to 11 min (bands at 160 k-points) on 16 vCPUs, summing to 2.3 h.", "BoltzTraP2, band interpolation and Boltzmann transport, 3 runs (40 atoms, 56 bands): from 11 s (184 irreducible k-points) to 26 s (637 irreducible k-points) on 4 vCPUs (AMD EPYC), summing to 49 s.", "Together these used 37 vCPU-hours."]}}